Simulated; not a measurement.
{"defect": "a dangling bond on Si, backed by three C", "passivant": "P in place of the Si", "place": "0.9 Å into the 4H-SiC from interface 1, the Si face, (0001), of 4H-SiC under Al₂O₃", "stack": "Al₂O₃ on 4H-SiC(0001)", "series": ["one dangling bond's passivants (at H151, a dangling bond on Si, backed by three C) in a stack of Al₂O₃ on 4H-SiC(0001), by the passivant"], "model": "The clean cell has 285 atoms and is 11.1 × 11.1 Å in the plane. It repeats 12 Å of 4H-SiC and 12 Å of amorphous Al₂O₃, with no vacuum. The cell is a periodic stack of 12 Å of 4H-SiC(0001), at its own r²SCAN lattice in the plane, and 12 Å of amorphous Al₂O₃, of about 3.1 g/cm³. The channel's two faces have 13 Si–O, 7 C–Al, 6 C–O, 2 C–H and 2 Si–H bonds. The film has just enough oxygen to close every shell. The learned potentials NEP89 and PET-MAD melted the film and cooled it over about 90 ps, with restraints that kept the faces' chosen bonds, the layers and a small dipole, and kept it from crystallising. It was chosen from several such quenches for a clean gap and a weak field in the channel, in r²SCAN. r²SCAN made and undid 12 defects in it, to let it settle, and relaxed its atoms and its period. A real interface has many local structures, and this is only one model. The disorder of so small a cell leaves a built-in field of about 0.9 V/nm in the film, in HSE06, which shifts its levels with depth.", "method": "Plane-wave PAW DFT in our DFT code, with waves that fade out about a cutoff of 510 eV and end at 561, the one k-point (¼, ¼, ¼) and 0.01 eV of Gaussian smearing. The meta-GGA r²SCAN and the screened hybrid HSE06 each relaxed all the atoms, at a fixed lattice. The learned potential PET-MAD, which knows no charge, relaxed 10 starts of the bare defect and 17 with the passivant, and proposed their forms. Rough neutral single points, and then the relaxed states' orbitals, suggested which charges could be stable with the Fermi level between about -1.6 and 3.8 eV on HSE06's scale below. No charge past ±4 was tried, nor past ±2 in a cell that differs from the clean one only by an O atom or an added H. r²SCAN relaxed the likeliest forms, and any that were built by rule, with the charge +1, 0 or −1 when bare and +2, +1, 0, −1 or −2 with the passivant. HSE06 relaxed the lowest of them, and further starts. Each charge's lowest state was then solved again with a free spin and a search for lower electronic states. A charge counts only if it stays at the defect, and its periodic images are removed by this study's own solution of Komsa and Pasquarello's model for layered dielectrics. The single points are only of the charges that HSE06 holds. So small a cell can't show a shallow level. A layer's band edges are calculated apart, in the same functional on a k-mesh, and lined up by the potential at its inner atoms. They are the bulk material's, and lack a thin layer's confinement, though a monolayer's are those of the lone sheet. A crystal's have r²SCAN's shift from spin–orbit coupling, which nothing else has, and a glass's lie in the tails of its bands. No energy has vibrations or temperature.", "known_errors": "Against 10 measured activation energies of H₂'s reaction with dangling bonds and of the H's loss, with zero-point terms, HSE06 was 0.35 eV off on average (16% of their size). That missed our marks, but beat predicting no change between like cases. The others' mean misses were: HISS 0.36 eV (17%), r²SCAN 0.39 eV (18%). At the Si and Ge of a channel, its barriers counted from H₂ in the gas were on average 0.33 eV too low (21%), and its energies to free an H atom 0.48 eV too high (18%). Some of the measured barriers count from H₂ dissolved in the oxide, which could move that first error by 0.1 eV (6%) either way. Those are all in Si, SiGe, SiC or SiO₂, and no other material's, passivant's or step's energy was checked. r²SCAN's anharmonic X–H stretches were on average 2.6% from 12 measured ones, some of them on free surfaces. That failed our check, as it did no better between like cases than predicting no change. Against 10 measured levels of dangling bonds at Si and SiC under SiO₂, HSE06 was 0.58 eV off on average (28% of the gap). That failed our check, as it did no better between like cases than predicting no change. On Si its +1/0 levels were on average 0.31 eV too low (28%), and its 0/−1 levels 0.13 eV too high (12%). On SiC those of a C adatom over a second-layer C, which may not be the measured centre, were 2.01 eV too high (62%). On the hollow site, which was tried afterwards, its +1/0 level was 0.43 eV too low (13%), and its 0/−1 level 0.92 eV too high (28%). Against 46 measured levels of main-group defects in bulk crystals, placed in the middle of such stacks' channels, HSE06 gave a value for 43, and was 0.13 eV off on average (7% of the gap). That missed our marks, but beat predicting no change between like cases. Against 24 measured levels of transition metals placed likewise, HSE06 was 0.18 eV off on average (13% of the gap). That passed our check. Against 9 measured levels in insulators, which are less surely assigned, HSE06 gave a value for 7, and was 0.54 eV off on average (8% of the insulator's calculated gap), mostly too low. That missed our marks, but beat predicting no change between like cases. Against 36 measured valence offsets at insulators, HSE06 was 0.73 eV off on average (36% of their size), mostly too low. That missed our marks, but beat predicting no change between like cases. HSE06's isotropic hyperfine couplings were a median of 22% from 9 measured ones. That missed our marks, but beat predicting no change between like cases. This stack's HSE06 barrier for holes from 4H-SiC into amorphous Al₂O₃, at its (0001) face, is 0.25 eV (14%) under one laboratory's measurement. This stack's HSE06 barrier for electrons from 4H-SiC into amorphous Al₂O₃, at its (0001) face, is 0.89 eV (57%) under one laboratory's measurement. A 4×4 k-mesh moved r²SCAN's formation energies of seven defects by up to 0.03 eV (about 1%) in a stack on Si that is 12 Å wide, and a Si vacancy's by 0.18 eV (about 5%) in one of 11 Å. The search for forms had one round unless the method says two, and it can miss a lower one, above all in a glass. After one round, a harder search put some charge over 0.1 eV lower in r²SCAN in 18 of 70 random defects, by 0.55 eV on average (19% of those formation energies) and up to 1.3. After two, a third round did so in 8 of 50 others, by 0.47 eV on average (23% of those formation energies) and up to 1.0. A state with fewer than two unpaired electrons had our DFT code's light search for lower electronic states, and its standard one lowered none of 180 such states. In 139 defects, VASP's r²SCAN levels on the same structures differed by 0.02 eV on average (0.8% of the first layer's HSE06 gap). In 73 cases drawn at random, a wider search from another seed found a passivated form over 0.1 eV lower in r²SCAN for 21, by up to 3.44 eV (74% of its binding energy). In 69 cases, VASP's r²SCAN binding energy on the same structures differed by 0.03 eV on average (0.5%).", "notes": ["Where a charge has rebonded, that goes into its binding and reaction energies too.", "With the passivant: In HSE06's charge −2 every held start rebonded, so that the defect left the site at which it was made, or spread into the glass. A level to a charge that stayed includes that rearrangement, which needn't be undone when the carrier returns.", "With the passivant: At a level outside the gap of 4H-SiC, one of the two charges would in time give its carrier to those bands. It stays at the defect here, since this thin cell's gap is wider or its own atoms hold it."], "conventions": "Edges, levels and orbitals count from each functional's own valence edge of 4H-SiC, where that layer comes nearest to the bare defect. A built-in field makes that edge vary with depth, which moves any energy that changes the charge. A binding energy is what it takes to remove the passivant, and a reaction energy is negative where passivation gives energy off. A solid element has its r²SCAN structure, a dense k-mesh, and no spin unless it's Cr, Mn, Fe, Co or Ni. An energy at an edge or at mid-gap has the Fermi level there in 4H-SiC, and each defect in its lowest held charge. Atoms keep their numbers in the clean stack, added ones follow those, and z runs across the layers. Each near atom is at its periodic image nearest the defect, so a bond may cross the cell's edge. An IAO charge is an atom's charge in our DFT code's intrinsic atomic orbitals.", "band_edges_eV": {"HSE06": {"4H-SiC": {"valence": 0.0, "conduction": 3.13}, "amorphous Al₂O₃": {"valence": -1.6, "conduction": 3.84}}, "HISS": {"4H-SiC": {"valence": 0.0, "conduction": 3.67}, "amorphous Al₂O₃": {"valence": -1.91, "conduction": 4.59}}, "TASK": {"4H-SiC": {"valence": 0.0, "conduction": 2.96}, "amorphous Al₂O₃": {"valence": -1.37, "conduction": 4.75}}, "r²SCAN": {"4H-SiC": {"valence": 0.0, "conduction": 2.6}, "amorphous Al₂O₃": {"valence": -1.2, "conduction": 3.17}}, "G₀W₀ from HSE06, in the bulk crystal, on HSE06's scale, with no like correction to the defect's levels": {"known_error": "G₀W₀'s edges aren't shown to be better than the hybrids'. It has no vertex terms or vibrations, its gap of Si is 1.41 eV, or 26% over the 1.12 measured at room temperature, and a start from r²SCAN made seven crystals' gaps 6 to 15% narrower.", "4H-SiC": {"valence": -0.68, "conduction": 3.01}}}, "reaction_energy_at_mid-gap_eV": {"exchanging atoms with black P and Si": {"HSE06": -0.28, "HISS": -0.19, "r²SCAN": -0.28}}, "effect on the gap of 4H-SiC": {"bare, it has a deep level in the gap; with the passivant, it has a deep level in the gap": ["HSE06", "HISS", "TASK", "r²SCAN"]}, "lowest_held_charges_as_the_Fermi_level_rises_through_that_gap": {"bare": {"HSE06": ["+1", "0", "−1"], "HISS": ["+1", "0", "−1"], "TASK": ["+1", "0", "−1"], "r²SCAN": ["+1", "0", "−1"]}, "passivated": {"HSE06": ["+1", "0"], "HISS": ["+2", "+1", "0"], "TASK": ["+1", "0"], "r²SCAN": ["+1", "0"]}}, "charge_transition_levels_eV": {"bare": {"+1/0": {"HSE06": 1.66, "HISS": 1.97, "TASK": 1.33, "r²SCAN": 1.14}, "0/−1": {"HSE06": 2.52, "HISS": 3.01, "TASK": 2.25, "r²SCAN": 2.12}}, "passivated": {"+2/+1": {"HSE06": -0.05, "HISS": 0.12, "TASK": -0.34, "r²SCAN": -0.42}, "+1/0": {"HSE06": 0.65, "HISS": 0.99, "TASK": 0.3, "r²SCAN": 0.29}, "0/−1, which are never the lowest together in HSE06": {"HSE06": 4.05, "HISS": 4.56, "TASK": 3.76, "r²SCAN": 3.51}, "0/−2": {"HSE06": 3.76, "HISS": 4.22, "TASK": 3.48, "r²SCAN": 3.3}, "−1/−2, which are never the lowest together in HSE06": {"HSE06": 3.48, "HISS": 3.88, "TASK": 3.19, "r²SCAN": 3.09}}}, "agreement_of_the_functionals": {"all_give_the_reaction_with_the_elements_one_sign": true}, "bare_at_mid-gap_in_HSE06": [{"charge": "+1", "net_spin_moment_mu_B": 0, "atoms": [{"atom": "Si136", "bonds_angstrom": {"C133": 1.804, "C121": 1.808, "C122": 1.813}, "bond_angles_degrees": [118.8, 119.0, 119.8], "iao_charge": 1.21, "iao_charge_in_the_clean_stack": 0.94}], "largest_move_of_a_host_atom_angstrom": {"within 5 Å": 0.39, "beyond": 0.1}, "localised_orbitals": [{"eV": 2.63, "spin": "both", "filling": 0.0, "share_on_the_near_atoms": 0.69, "largest_shares": {"Si136": 0.38}}], "included_correction_for_periodic_images_eV": 0.11}], "passivated_in_HSE06": [{"charge": "+2", "net_spin_moment_mu_B": 0, "atoms": [{"atom": "P286", "bonds_angstrom": {"C133": 1.721, "C121": 1.725, "C122": 1.734}, "bond_angles_degrees": [118.6, 118.7, 119.3], "iao_charge": 1.34}], "new_bonds_angstrom": {"C121–P286": 1.73, "C122–P286": 1.73, "C133–P286": 1.72}, "largest_move_of_a_host_atom_angstrom": {"within 5 Å": 0.18, "beyond": 0.12}, "localised_orbitals": [{"eV": 0.77, "spin": "both", "filling": 0.0, "share_on_the_near_atoms": 0.8, "largest_shares": {"P286": 0.4, "C121": 0.08, "C133": 0.08, "C122": 0.07}}], "included_correction_for_periodic_images_eV": 0.39}, {"charge": "+1", "net_spin_moment_mu_B": 1, "atoms": [{"atom": "P286", "bonds_angstrom": {"C133": 1.794, "C121": 1.798, "C122": 1.806}, "bond_angles_degrees": [112.7, 112.8, 113.3], "iao_charge": 1.01}], "new_bonds_angstrom": {"C121–P286": 1.8, "C122–P286": 1.81, "C133–P286": 1.79}, "largest_move_of_a_host_atom_angstrom": {"within 5 Å": 0.13, "beyond": 0.07}, "hirshfeld_spins": {"P286": 0.51}, "hyperfine_couplings_MHz": [{"atom": "P286", "isotope": "P-31", "isotropic": 900.8, "principal_values": [684.9, 685.7, 1331.8]}, {"atom": "Si118", "isotope": "Si-29", "isotropic": -29.9, "principal_values": [-41.7, -24.2, -23.8]}, {"atom": "Si106", "isotope": "Si-29", "isotropic": -28.9, "principal_values": [-40.5, -23.4, -22.9]}, {"atom": "C121", "isotope": "C-13", "isotropic": 21.1, "principal_values": [12.8, 13.2, 37.2]}], "localised_orbitals": [{"eV": -0.65, "spin": "up", "filling": 1.0, "share_on_the_near_atoms": 0.54, "largest_shares": {"P286": 0.22, "C133": 0.07, "C121": 0.07, "C122": 0.06}}, {"eV": 1.32, "spin": "down", "filling": 0.0, "share_on_the_near_atoms": 0.85, "largest_shares": {"P286": 0.47, "C121": 0.07, "C133": 0.07}}], "included_correction_for_periodic_images_eV": 0.1}, {"charge": "0", "net_spin_moment_mu_B": 0, "atoms": [{"atom": "P286", "bonds_angstrom": {"C121": 1.878, "C133": 1.881, "C122": 1.892}, "bond_angles_degrees": [105.4, 105.5, 105.6], "iao_charge": 0.6}], "new_bonds_angstrom": {"C121–P286": 1.88, "C122–P286": 1.89, "C133–P286": 1.88}, "largest_move_of_a_host_atom_angstrom": {"within 5 Å": 0.08, "beyond": 0.02}, "localised_orbitals": [{"eV": 0.11, "spin": "both", "filling": 1.0, "share_on_the_near_atoms": 0.81, "largest_shares": {"P286": 0.42, "C121": 0.08, "C133": 0.08, "C122": 0.07}}], "included_correction_for_periodic_images_eV": 0.0, "near_atoms_angstrom": {"P286": [0.0, 0.0, 0.0], "C121": [-0.38, -1.68, -0.76], "C133": [-1.24, 1.19, -0.77], "C122": [1.68, 0.5, -0.7], "Si150": [-2.12, -2.19, -0.17], "Si145": [-2.98, 0.74, -0.18], "Si148": [-0.85, 2.96, -0.14], "Si140": [0.88, -2.95, -0.12], "Si137": [3.02, -0.69, -0.11], "Si138": [2.17, 2.24, -0.12], "Si106": [-0.39, -1.7, -2.64], "Si118": [-1.25, 1.23, -2.65], "Si107": [1.73, 0.51, -2.62], "C91": [0.03, 0.02, -3.27], "O165": [-2.04, -2.12, 1.46], "Al264": [-1.95, -0.71, 2.64], "O213": [-1.19, 0.85, 3.04]}}, {"charge": "−1", "net_spin_moment_mu_B": 1, "atoms": [{"atom": "P286", "bonds_angstrom": {"C133": 1.87, "C121": 1.872}, "bond_angles_degrees": [108.1], "iao_charge": 0.41}], "new_bonds_angstrom": {"C121–P286": 1.87, "C133–P286": 1.87}, "largest_move_of_a_host_atom_angstrom": {"within 5 Å": 0.2, "beyond": 0.07}, "hirshfeld_spins": {"P286": 0.31, "C122": 0.15, "Al264": 0.05}, "hyperfine_couplings_MHz": [{"atom": "P286", "isotope": "P-31", "isotropic": 487.5, "principal_values": [350.0, 370.8, 741.5]}, {"atom": "C122", "isotope": "C-13", "isotropic": 157.9, "principal_values": [143.2, 143.4, 187.2]}, {"atom": "Al264", "isotope": "Al-27", "isotropic": 46.1, "principal_values": [41.9, 41.9, 54.5]}, {"atom": "Si107", "isotope": "Si-29", "isotropic": 7.5, "principal_values": [2.3, 9.8, 10.4]}], "localised_orbitals": [{"eV": -0.03, "spin": "up", "filling": 1.0, "share_on_the_near_atoms": 0.52, "largest_shares": {"P286": 0.22, "C133": 0.06, "C121": 0.06, "C122": 0.04}}, {"eV": 0.32, "spin": "down", "filling": 1.0, "share_on_the_near_atoms": 0.71, "largest_shares": {"P286": 0.28, "C122": 0.16, "C121": 0.06, "C133": 0.06}}, {"eV": 2.98, "spin": "up", "filling": 1.0, "share_on_the_near_atoms": 0.76, "largest_shares": {"P286": 0.3, "C122": 0.17}}], "included_correction_for_periodic_images_eV": 0.11}, {"charge": "−2", "net_spin_moment_mu_B": 0, "atoms": [{"atom": "P286", "bonds_angstrom": {"C133": 1.892, "C121": 1.895, "Al264": 2.561}, "bond_angles_degrees": [105.9, 106.9, 110.8], "iao_charge": 0.19}], "new_bonds_angstrom": {"C121–P286": 1.9, "C133–P286": 1.89, "Al264–P286": 2.56}, "largest_move_of_a_host_atom_angstrom": {"within 5 Å": 0.3, "beyond": 0.1}, "localised_orbitals": [{"eV": 0.21, "spin": "both", "filling": 1.0, "share_on_the_near_atoms": 0.67, "largest_shares": {"P286": 0.24, "C121": 0.1, "C133": 0.08, "O213": 0.07}}, {"eV": 1.03, "spin": "both", "filling": 1.0, "share_on_the_near_atoms": 0.62, "largest_shares": {"C122": 0.29, "P286": 0.13, "C133": 0.06, "C125": 0.05}}, {"eV": 2.92, "spin": "both", "filling": 1.0, "share_on_the_near_atoms": 0.76, "largest_shares": {"P286": 0.32, "C122": 0.19}}], "included_correction_for_periodic_images_eV": 0.44}], "run_times": ["r²SCAN relaxation in our DFT code, 4 runs (284 to 285 atoms): 49 to 144 s each on 16 vCPUs (AMD EPYC, Intel Xeon).", "search of the defect's forms with the learned potential PET-MAD, 2 runs (284 atoms): 241 to 246 s each on 16 vCPUs (AMD EPYC, Intel Xeon).", "r²SCAN single point with a search for lower states in our DFT code, 4 runs (284 to 285 atoms): 80 to 188 s each on 16 vCPUs (AMD EPYC, Intel Xeon).", "r²SCAN rough single points on the proposed forms in our DFT code, 3 runs (284 atoms): 27 to 137 s each on 16 vCPUs (AMD EPYC, Intel Xeon).", "HSE06 relaxation in our DFT code, 4 runs (284 to 285 atoms): 221 to 498 s each on 16 vCPUs (AMD EPYC, Intel Xeon).", "HSE06 single point with a search for lower states in our DFT code, 4 runs (284 to 285 atoms): 27 to 33 s each on one H200.", "HISS single point with a search for lower states in our DFT code, 4 runs (284 to 285 atoms): 42 to 75 s each on one H200.", "TASK single point with a search for lower states in our DFT code, 4 runs (284 to 285 atoms): 85 to 163 s each on 16 vCPUs (AMD EPYC, Intel Xeon).", "r²SCAN relaxation in our DFT code, 7 runs (284 atoms): 13 to 19 s each on one H100.", "r²SCAN single point with a search for lower states in our DFT code, 5 runs (284 atoms): 11 to 15 s each on one H100.", "HSE06 relaxation in our DFT code, 5 runs (284 atoms): 18 to 31 s each on one H100.", "HSE06 single point with a search for lower states in our DFT code, 5 runs (284 atoms): 30 to 38 s each on one H100.", "HISS single point with a search for lower states in our DFT code, 5 runs (284 atoms): 44 to 55 s each on one H100.", "TASK single point with a search for lower states in our DFT code, 5 runs (284 atoms): 12 to 22 s each on one H100."]}